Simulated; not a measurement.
{"formula": "Dy2S3", "space_group": "Pnma", "property": "relaxed structure and ground state", "method": {"name": "BEEF-vdW", "program": "VASP 6.6.1", "in_general": "The crystal is relaxed with density functional theory in VASP, a plane-wave PAW code, using BEEF-vdW, a nonlocal van der Waals functional that was trained on molecules, solids and surfaces, with spin. DFT starts from a learned potential's guess (PET-MAD or PET-OMat) where that lies near the starting structure, and from the starting structure too where the guess goes far. A few collinear magnetic orders are tried wherever a moment survives, and the relaxation keeps the starting symmetry unless such an order lowers it. All this is at 0 K, for perfectly ordered crystals, without zero-point energy, spin–orbit coupling or a Hubbard U. VASP gives the energies, forces and stresses, and our own optimiser moves the atoms and the cell, with the stress corrected for the finite cutoff.", "caveats": ["Holding 4f in the core can leave false steps in formation energy against La and Lu, which keep it in the valence. We haven't measured them in BEEF-vdW. A frozen 4f shell overstates the lanthanides' contraction. In our r²SCAN tests against measured cells, insulators' volumes were typically 2% too large with Pr or Nd and 1 to 2% too small with Dy to Tm, against 0.5% too large with Y, La or Lu.", "Our PAW files hold the 4f electrons of Dy in the core, as those of a trivalent ion, so its 4f moments and levels are left out unless a method treats that shell by name."]}, "notes": ["Dy is calculated as trivalent, with its 4f electrons held in the core, so their moment and levels are left out.", "Holding 4f in the core can leave false steps in formation energy against La and Lu, which keep it in the valence. We haven't measured them in BEEF-vdW. A frozen 4f shell overstates the lanthanides' contraction. In our r²SCAN tests against measured cells, insulators' volumes were typically 2% too large with Pr or Nd and 1 to 2% too small with Dy to Tm, against 0.5% too large with Y, La or Lu."], "structure": {"cell": {"a": 7.347, "b": 3.893, "c": 15.255}, "sites": [["Dy", "4c", 0.1401, 0.25, 0.2046], ["Dy", "4c", 0.2666, 0.25, 0.9573], ["S", "4c", 0.0113, 0.25, 0.3928], ["S", "4c", 0.1517, 0.25, 0.7816], ["S", "4c", 0.3769, 0.25, 0.5679]], "relaxed_in": "BEEF-vdW", "starting_structure": "a measured one from the Crystallography Open Database", "before_relaxation": {"space_group": "Pnma", "cell": {"a": 7.284, "b": 3.881, "c": 15.143}, "sites": [["Dy", "4c", 0.1406, 0.25, 0.2043], ["Dy", "4c", 0.2669, 0.25, 0.9571], ["S", "4c", 0.0093, 0.25, 0.3921], ["S", "4c", 0.1499, 0.25, 0.7816], ["S", "4c", 0.3754, 0.25, 0.567]]}}, "values": {"volume_Å3_per_atom": 21.81, "density_g_per_cm3": 6.41, "formation_energy_eV_per_atom": -2.109, "band_gap_eV": 0.92, "least_direct_gap_eV": 0.95, "magnetic_order_without_4f_moments": "none"}, "measured": ["Measured at an unlisted temperature: a = 7.284 Å, b = 3.881 Å and c = 15.143 Å (Meetsma et al., Acta Crystallographica C, 1991; COD 2000171). The relaxed volume is 1.9% larger. In the measured cell, the relaxed fractional coordinates put every atom within 0.02 Å of its measured place."], "notes_on_the_results": {"notes": ["Relaxed Dy₂S₃: space group Pnma, 20 atoms in the primitive cell, 21.81 Å³ per atom, 6.41 g/cm³", "Neighbours: Dy1 has 8 S at 2.74 to 3.11 Å. Dy2 has 7 S at 2.72 to 2.91 Å. S1 has 5 Dy at 2.72 to 3.11 Å. S2 has 5 Dy (2 at 2.74, 1 at 2.81 and 2 at 2.90 Å). S3 has 5 Dy (2 at 2.78, 2 at 2.86 and 1 at 2.89 Å). The shortest Dy–Dy distance is 3.88 Å.", "Formation energy: −2.109 eV per atom, from hcp Dy (space group P6_3/mmc) and orthorhombic S₈ (space group Fddd).", "Magnetism: no moments survive from a start with parallel spins. Dy's 4f moment is left out, since its 4f electrons are held in the core.", "Band gap (BEEF-vdW): 0.92 eV, indirect, from a point near k = (0.42, 0, 0) to Γ. The least direct gap is 0.95 eV, at Γ. Here k is in the reciprocal axes of the conventional cell."]}, "run_times": {"this_calculation": ["The learned potential PET-OMat, first guess at the structure, which DFT may not use (20 atoms): 9 s on 4 vCPUs (Intel Xeon).", "VASP, BEEF-vdW single point, 3 runs (20 atoms): from 62 s (12 k-points, spin-polarised, light settings) to 2.0 min (64 k-points) on 32 vCPUs (AMD EPYC), summing to 4.5 min.", "The learned potential PET-OMat, finite-difference Hessian to precondition DFT's relaxation (20 atoms): 14 s on 4 vCPUs (AMD EPYC).", "VASP, BEEF-vdW relaxation (20 atoms, 24 k-points, 3 steps): 2.0 min on 32 vCPUs (Intel Xeon).", "VASP, BEEF-vdW single point with band energies (20 atoms, 48 k-points, bands at 114 k-points): 3.7 min on 32 vCPUs (AMD EPYC).", "Together these used 5.5 vCPU-hours."]}}